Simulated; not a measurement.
{"material": "amorphous SiO₂/largely crystalline HfO₂ with an oxide layer of 75% Po and 25% Lu", "family": "dipole layers between amorphous silica and largely crystalline hafnia", "design": {"dopant": "Lu", "codopant": "Po", "share": 75}, "added_cations_1e14_per_cm2": {"Lu": 1.81, "Po": 5.44}, "method": "Learned potentials made this structure. NEP89 quenched the two films, and PET-MAD relaxed them, and then, with every mass set to 25 u, melted the middle of the stack at 5000 K, held it at 3200 K for 4.5 ps, cooled it to 1400 K in 9 ps and then to 100 K, and relaxed it. r²SCAN at 500 eV (PAW, Γ point, dipole correction) then relaxed it for up to 12 steps, towards 0.12 eV/Å. Atoms tagged 0 stayed where the potentials put them, and those tagged 2 moved as one body. The undoped stacks' and crystalline oxides' values were calculated beforehand in the DFT code, with the same PAW files. A threshold shift is the vacuum step of a blank, which is the same stack with a layer of HfO₂, less this stack's.", "check_against_measurements": "This method missed its check: for six elements, differences between mean shifts were 0.32 V off, where 0.25 was allowed and predicting no change gives 0.44. That supports a large change's direction, and not its size. The other quantities are unchecked. No measured shift was compared for Lu. No measured shift was compared for Po.", "limits": "There is no silicon channel, gate metal or fixed charge, and the layer was put at the interface by hand. The potentials have no explicit long-range electrostatics. PET-MAD's energies favour large dipoles more than r²SCAN's do, so it probably exaggerates differences between layers. The slab's free faces can set its gap. The melt's height is fixed by an assumed volume for each oxide, which the added thickness mostly repeats.", "note": "This is one small glass. Its step scatters from glass to glass by 0.6 to 1.2 V, depending on the layer, so only the mean of many is a prediction. A state's shares are as the DFT code divides it among the atoms, and another division would give other shares.", "zero_of_the_shifts": "The blank only adds HfO₂ to HfO₂, which should shift nothing, yet its vacuum step lies 0.26 ± 0.05 V from that of the stack with no layer, for an unknown cause. So the zero of these shifts is unsure by about that much, and those from the blank were mostly more negative than the measured ones.", "threshold_shift_of_all_cells_V": {"mean": -0.796, "standard_error": 0.071, "cells": 125, "mean_from_the_stack_with_no_layer": -0.527}, "r2SCAN": {"vacuum_step_hafnia_less_silica_eV": -0.74, "slab_gap_eV": 3.229, "highest_filled_state_shares": {"O": 0.87, "Si": 0.0, "Hf": 0.02, "Po": 0.1, "Lu": 0.01}, "lowest_empty_state_shares": {"O": 0.48, "Si": 0.0, "Hf": 0.03, "Po": 0.41, "Lu": 0.08}, "threshold_shift_V": -0.674, "largest_force_left_eV_per_angstrom": 2.995, "dopants": {"Lu": {"effective_coordination_number": 4.75, "oxygen_bond_angstrom": 2.178, "share_of_its_oxygens_on_Si": 0.2, "share_of_its_oxygens_on_Hf": 0.4}, "Po": {"effective_coordination_number": 3.86, "oxygen_bond_angstrom": 2.09, "share_of_its_oxygens_on_Si": 0.19, "share_of_its_oxygens_on_Hf": 0.52}}, "Si_O_Si_bridges": 45, "oxygens_on_one_Si": 6, "O_O_bonds": 0}, "structure_from_the_learned_potentials": {"cell_angstrom": [10.5, 10.5, 29.0], "elements": "O O O O O Si Si O Si Si Si O Si Si O O O Si O Si Si O O Si Si Si O O O O O Si O O O O O O O O Si O O O Si O O O O O O O O Si O O O Si Si O Si Si Si O Si O Si O O O O O Hf O O O Hf O Hf O O O O O O O Hf O O O Hf Hf O O O O Hf O O O O O O Hf Hf O Hf O Hf O O Hf O O Hf Hf O O Hf O Hf O Hf O Hf O Hf O O Hf O Hf O O Hf O O O O O O O Hf Hf Po O Po O O O O Po Po O Po O Po O O Lu O O O O O O Lu", "tags": "10101100000011110010110100110001001100111010000101011100101101001011011021122222121211221221222121211111111222211122211221121112221212122121121111111111111111111111111", "positions_angstrom": [[9.946, 7.604, 10.58], [6.463, 9.793, 5.029], [8.387, 5.959, 11.985], [7.145, 3.904, 5.41], [5.789, 5.116, 12.102], [9.345, 0.824, 8.792], [5.062, 9.721, 5.867], [4.737, 3.018, 5.953], [2.286, 0.317, 5.947], [1.471, 7.931, 7.216], [6.609, 5.971, 8.302], [3.157, 4.156, 7.683], [1.766, 4.749, 11.747], [9.752, 6.077, 11.126], [1.243, 8.092, 8.786], [4.873, 3.697, 13.869], [5.326, 6.929, 7.928], [5.747, 4.28, 6.145], [0.554, 5.794, 12.062], [3.699, 2.698, 7.143], [0.426, 8.77, 9.979], [4.561, 2.972, 11.039], [3.79, 0.089, 5.311], [4.592, 3.977, 12.33], [8.681, 3.822, 5.978], [6.807, 9.943, 8.296], [10.013, 10.072, 9.602], [4.291, 8.875, 11.342], [4.597, 8.189, 5.758], [6.177, 4.528, 7.696], [0.676, 4.201, 8.322], [3.836, 2.036, 9.887], [8.748, 3.639, 7.598], [8.982, 10.395, 5.09], [1.183, 3.276, 12.15], [6.869, 5.792, 9.844], [1.889, 9.407, 6.658], [8.011, 6.479, 7.582], [9.706, 2.251, 9.543], [7.719, 0.728, 8.764], [2.126, 4.086, 8.938], [4.516, 2.015, 8.362], [7.774, 0.258, 14.669], [9.978, 0.842, 7.306], [9.97, 1.032, 5.69], [5.452, 10.163, 7.406], [8.366, 7.775, 5.267], [2.351, 2.628, 9.607], [2.732, 6.909, 6.964], [5.16, 0.265, 14.21], [0.962, 0.732, 5.083], [1.607, 9.241, 10.987], [3.566, 0.595, 10.52], [3.045, 9.897, 11.477], [9.45, 2.54, 5.331], [2.49, 1.681, 6.82], [6.391, 7.549, 11.712], [7.912, 9.303, 5.608], [5.913, 8.999, 11.237], [6.399, 9.224, 9.69], [9.066, 6.73, 6.322], [6.877, 6.082, 11.414], [4.341, 6.862, 6.618], [4.889, 5.607, 5.713], [6.558, 9.981, 13.974], [9.337, 5.275, 5.64], [9.735, 3.756, 8.873], [6.598, 10.02, 12.288], [0.046, 7.358, 6.652], [2.175, 5.098, 10.186], [9.508, 4.879, 10.025], [7.828, 9.237, 7.242], [9.549, 9.388, 22.431], [1.181, 4.04, 18.261], [4.056, 2.363, 20.3], [0.162, 0.638, 22.151], [6.88, 7.638, 23.522], [5.729, 2.388, 23.961], [4.29, 2.386, 22.441], [2.921, 9.379, 23.904], [1.302, 7.871, 18.226], [0.477, 5.888, 23.967], [9.175, 4.16, 18.23], [5.73, 5.891, 23.961], [3.845, 0.782, 18.267], [9.832, 2.348, 16.512], [6.881, 4.138, 23.527], [2.92, 5.883, 23.915], [4.051, 9.436, 20.265], [0.162, 4.136, 22.154], [9.546, 2.388, 22.434], [2.583, 7.657, 19.918], [2.884, 0.636, 21.956], [5.41, 4.136, 22.145], [2.921, 2.378, 23.92], [9.309, 7.647, 18.28], [9.548, 5.888, 22.43], [6.472, 7.611, 18.202], [0.477, 2.385, 23.971], [9.315, 2.294, 20.16], [6.819, 2.446, 19.98], [4.494, 6.204, 16.311], [1.489, 5.936, 19.84], [5.3, 2.442, 18.556], [0.254, 5.934, 18.093], [1.599, 5.997, 16.573], [0.04, 9.382, 18.772], [5.411, 7.634, 22.136], [4.292, 5.884, 22.44], [2.887, 7.624, 21.955], [8.168, 2.392, 23.899], [7.918, 7.548, 19.793], [2.611, 7.58, 14.221], [4.018, 5.892, 20.301], [1.629, 7.633, 23.54], [1.628, 4.133, 23.547], [8.137, 4.138, 21.942], [1.509, 9.423, 20.207], [5.212, 5.852, 18.552], [8.137, 0.642, 21.942], [6.878, 0.639, 23.524], [9.233, 5.864, 20.277], [2.605, 0.696, 19.844], [8.168, 9.389, 23.892], [2.597, 4.153, 19.819], [1.52, 2.402, 20.095], [7.859, 0.59, 19.763], [2.885, 4.126, 21.963], [0.478, 9.386, 23.968], [4.294, 9.384, 22.433], [9.066, 0.2, 18.059], [1.63, 0.634, 23.542], [5.31, 2.168, 16.502], [0.165, 7.639, 22.146], [7.872, 4.213, 19.804], [5.73, 9.388, 23.954], [8.169, 5.892, 23.894], [4.828, 9.507, 16.614], [8.139, 7.636, 21.939], [6.828, 9.311, 20.072], [6.684, 5.876, 20.022], [5.408, 0.638, 22.139], [0.061, 2.417, 18.55], [5.319, 9.373, 18.629], [4.067, 0.743, 15.881], [9.421, 5.722, 16.255], [9.862, 2.356, 12.688], [6.53, 8.382, 14.431], [9.493, 8.528, 15.118], [2.657, 10.26, 13.002], [1.232, 9.778, 15.65], [1.144, 8.995, 13.822], [8.444, 3.919, 16.13], [0.023, 0.888, 13.828], [2.857, 7.546, 16.403], [1.081, 0.63, 18.325], [7.918, 7.481, 15.856], [3.999, 4.146, 18.397], [6.517, 4.22, 18.111], [5.157, 5.757, 14.405], [7.126, 5.74, 14.956], [9.305, 9.385, 20.335], [9.084, 3.569, 14.034], [3.94, 7.606, 18.435], [6.376, 0.605, 18.396], [3.212, 4.915, 12.454], [9.537, 0.284, 15.773]]}, "structure_after_r2SCAN": {"cell_angstrom": [10.5, 10.5, 29.0], "elements": "O O O O O Si Si O Si Si Si O Si Si O O O Si O Si Si O O Si Si Si O O O O O Si O O O O O O O O Si O O O Si O O O O O O O O Si O O O Si Si O Si Si Si O Si O Si O O O O O Hf O O O Hf O Hf O O O O O O O Hf O O O Hf Hf O O O O Hf O O O O O O Hf Hf O Hf O Hf O O Hf O O Hf Hf O O Hf O Hf O Hf O Hf O Hf O O Hf O Hf O O Hf O O O O O O O Hf Hf Po O Po O O O O Po Po O Po O Po O O Lu O O O O O O Lu", "tags": "10101100000011110010110100110001001100111010000101011100101101001011011021122222121211221221222121211111111222211122211221121112221212122121121111111111111111111111111", "positions_angstrom": [[9.962, 7.703, 10.637], [6.463, 9.793, 5.029], [8.396, 5.986, 11.988], [7.145, 3.904, 5.41], [5.759, 5.038, 12.164], [9.35, 0.858, 8.799], [5.062, 9.721, 5.867], [4.737, 3.018, 5.953], [2.286, 0.317, 5.947], [1.471, 7.931, 7.216], [6.609, 5.971, 8.302], [3.157, 4.156, 7.683], [1.687, 4.711, 11.681], [9.752, 6.128, 11.109], [1.228, 8.114, 8.786], [4.852, 3.322, 13.662], [5.326, 6.929, 7.928], [5.747, 4.28, 6.145], [0.582, 5.867, 11.998], [3.699, 2.698, 7.143], [0.473, 8.827, 10.004], [4.553, 3.095, 10.911], [3.79, 0.089, 5.311], [4.515, 3.95, 12.305], [8.681, 3.822, 5.978], [6.807, 9.943, 8.296], [10.062, 10.136, 9.626], [4.44, 8.946, 11.312], [4.597, 8.189, 5.758], [6.177, 4.528, 7.696], [0.676, 4.201, 8.322], [3.837, 2.082, 9.862], [8.748, 3.639, 7.598], [8.982, 10.395, 5.09], [0.92, 3.308, 11.799], [6.802, 5.887, 9.881], [1.889, 9.407, 6.658], [8.011, 6.479, 7.582], [9.675, 2.295, 9.523], [7.721, 0.725, 8.771], [2.123, 4.071, 8.937], [4.516, 2.015, 8.362], [8.448, 0.776, 14.002], [9.978, 0.842, 7.306], [9.97, 1.032, 5.69], [5.452, 10.163, 7.406], [8.366, 7.775, 5.267], [2.329, 2.586, 9.561], [2.732, 6.909, 6.964], [5.864, 0.809, 14.069], [0.962, 0.732, 5.083], [1.716, 9.338, 10.946], [3.69, 0.638, 10.518], [3.178, 9.935, 11.467], [9.45, 2.54, 5.331], [2.49, 1.681, 6.82], [6.414, 7.547, 11.828], [7.912, 9.303, 5.608], [6.067, 8.992, 11.216], [6.499, 9.112, 9.648], [9.066, 6.73, 6.322], [6.856, 6.072, 11.492], [4.341, 6.862, 6.618], [4.889, 5.607, 5.713], [7.11, 10.364, 13.708], [9.337, 5.275, 5.64], [9.723, 3.81, 8.879], [6.881, 10.065, 12.102], [0.046, 7.358, 6.652], [2.242, 5.105, 10.156], [9.473, 5.003, 9.94], [7.828, 9.237, 7.242], [9.847, 9.78, 22.179], [1.416, 4.41, 18.16], [4.343, 2.736, 20.039], [0.459, 1.03, 21.9], [7.178, 8.03, 23.27], [6.027, 2.78, 23.709], [4.587, 2.778, 22.19], [3.219, 9.772, 23.652], [1.626, 8.24, 17.964], [0.774, 6.281, 23.715], [9.451, 4.453, 18.017], [6.027, 6.284, 23.709], [4.2, 1.189, 17.949], [10.316, 2.76, 16.263], [7.179, 4.531, 23.275], [3.217, 6.275, 23.663], [4.345, 9.853, 19.967], [0.46, 4.529, 21.903], [9.844, 2.781, 22.182], [2.923, 8.066, 19.674], [3.182, 1.029, 21.704], [5.707, 4.528, 21.893], [3.218, 2.771, 23.668], [9.564, 8.037, 17.976], [9.845, 6.281, 22.178], [6.816, 8.029, 17.844], [0.775, 2.778, 23.719], [9.596, 2.649, 19.942], [7.088, 2.847, 19.747], [4.812, 6.274, 16.177], [1.802, 6.344, 19.677], [5.578, 2.847, 18.346], [0.589, 6.289, 18.0], [2.033, 6.171, 16.56], [0.376, 9.759, 18.537], [5.708, 8.027, 21.884], [4.59, 6.276, 22.189], [3.184, 8.016, 21.704], [8.466, 2.784, 23.647], [8.191, 7.981, 19.554], [2.399, 7.619, 14.157], [4.312, 6.319, 20.039], [1.927, 8.026, 23.288], [1.925, 4.525, 23.295], [8.435, 4.53, 21.69], [1.791, 9.795, 19.966], [5.488, 6.251, 18.327], [8.434, 1.034, 21.69], [7.176, 1.031, 23.273], [9.554, 6.267, 19.956], [2.942, 1.058, 19.585], [8.466, 9.781, 23.64], [2.888, 4.513, 19.619], [1.812, 2.731, 19.877], [8.149, 1.011, 19.523], [3.182, 4.518, 21.711], [0.776, 9.778, 23.716], [4.592, 9.777, 22.181], [9.438, 0.714, 17.864], [1.927, 1.026, 23.291], [5.491, 2.93, 16.144], [0.463, 8.031, 21.894], [8.119, 4.616, 19.594], [6.027, 9.78, 23.702], [8.467, 6.284, 23.642], [5.178, 9.98, 16.264], [8.437, 8.028, 21.687], [7.087, 9.737, 19.744], [6.984, 6.322, 19.762], [5.705, 1.03, 21.888], [0.368, 2.732, 18.381], [5.604, 9.85, 18.3], [4.534, 1.252, 15.434], [9.9, 6.111, 16.061], [9.746, 2.324, 12.599], [7.2, 8.956, 14.504], [9.806, 8.985, 15.166], [2.882, 10.284, 13.002], [1.536, 10.16, 15.497], [1.207, 9.256, 13.782], [8.884, 4.263, 15.861], [0.475, 1.352, 13.695], [3.207, 7.668, 16.104], [1.43, 0.972, 18.058], [8.282, 7.776, 15.841], [4.286, 4.533, 18.205], [6.795, 4.632, 17.868], [5.788, 4.863, 14.966], [7.539, 5.801, 14.942], [9.577, 9.755, 20.052], [9.268, 3.809, 13.774], [4.278, 8.047, 18.128], [6.716, 1.069, 18.043], [3.1, 4.714, 12.479], [10.107, 0.696, 15.641]]}, "run_times": ["melt and quench of 2 cells with the learned potential PET-MAD, 64 runs (167 atoms): 2,198 to 5,566 s each on 4 vCPUs (AMD EPYC, Intel Xeon).", "r²SCAN relaxation, 126 runs (167 atoms): 464 to 2,508 s each on 16 vCPUs (AMD EPYC, Intel Xeon).", "HSE06 single point, 4 runs (167 atoms): 649 to 1,400 s each on 16 vCPUs (AMD EPYC, Intel Xeon)."]}